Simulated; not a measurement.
{"formula": "Ba2AgSb", "space_group": "Fm-3m", "property": "refractive index and optical absorption", "method": {"name": "r²SCAN+rVV10 by independent particles, moved to HSE06's gap, without excitons, local fields, phonons or spin–orbit coupling", "program": "dft", "known_error": "In our tests on 54 crystals with direct gaps over 1.2 eV, it missed the refractive index measured below the gap by 3% on average, while Abbe numbers were about a quarter too high, and absorption near the edge was often only half the measured."}, "notes": ["The onsets share the error of HSE06's gap. In our tests on 80 compounds of Cu or Ag, HSE06 missed the measured gap by 0.35 eV on average, and was usually too narrow.", "Coordinates of k are in the reciprocal axes of the conventional cell."], "caution": "Some of these results are doubtful; see the notes after them.", "values": {"refractive_index_at_long_wavelengths": 4.58, "electronic_permittivity": 21.0, "refractive_index_at_589_nm": 2.95, "abbe_number": null, "onset_of_direct_absorption_at_1_per_μm_eV": 0.9, "onset_above_band_gap_eV": 0.42, "onset_of_direct_absorption_at_10_per_μm_eV": 0.92, "direct_absorption_at_589_nm_per_μm": 26, "efficiency_of_an_ideal_solar_cell_0.5_μm_thick_by_direct_absorption_percent": 10.4}, "structure": {"cell": {"a": 8.259}, "sites": [["Ba", "8c", 0.25, 0.25, 0.25], ["Ag", "4a", 0, 0, 0], ["Sb", "4b", 0.5, 0.5, 0.5]], "relaxed_in": "r²SCAN+rVV10", "starting_structure": "a calculated one from the Alexandria database"}, "ground_state": {"method": "r²SCAN+rVV10", "program": "dft", "energy_above_hull_meV_per_atom": 48, "magnetic_order": "none"}, "notes_on_the_results": {"notes": ["Every transition is moved up by 0.10 eV, which makes the least direct gap 0.90 eV, as in HSE06. The band gap in HSE06 is 0.48 eV, and without phonons nothing is absorbed between the two.", "The transition across r²SCAN+rVV10's least direct gap, at a point near k = (0.43, 0, 0), is allowed: its Kane energy 2|p|²/m is 4.14 eV, as a mean over polarisations.", "Up to 8 eV, the mean ε₂, smoothed, has peaks of 40 at 1.1 eV, 18 at 2.7 eV, 6.7 at 5.4 eV and 3.5 at 7.0 eV.", "Light of 589 nm lies above the direct gap, so the index there is the real part of a complex one, which we haven't tested and which can change fast with the wavelength. The index rises by 1.1362 from 656 to 486 nm, for an Abbe number of 1.7, which doesn't count, since the crystal absorbs at or near those wavelengths.", "Sunlight (AM1.5G) offers 66.8 mA/cm² above the band gap of 0.48 eV, of which a film 500 nm thick on a mirror, with no reflection at its front, absorbs 52.1 by direct transitions. With only the radiative loss of a perfect absorber with that gap, a film's efficiency would be 10.4%.", "The remaining notes are on the crystal's structure and ground state.", "In r²SCAN+rVV10, a gap as narrow as this crystal's is often half the real one, or less."]}, "run_times": {"this_property": ["HSE06 single point with band energies (4 atoms, 5×5×5 k-mesh, bands at 5 k-points): 13 s on 16 vCPUs (AMD EPYC).", "r²SCAN+rVV10 single point with independent-particle optics, 2 runs (4 atoms, 6×6×6 k-mesh): 9 s (1 k-point for the optics, 18 empty bands) and 1.8 min (35 empty bands) on 4 vCPUs (AMD EPYC).", "Together these used 11 vCPU-minutes."]}}